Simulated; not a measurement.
{"subject": "A step of wet etching: the Si–O bond of Si(CH₃)(OH)₂–OSi(OH)₃, attacked in water by H₃PO₄, with 3 further water molecules", "context": "The cluster is a free molecule that stands for one site of a low-k organosilicate, with no lattice to hold it. The etchant is met in hot phosphoric acid. Clusters and etchants are crossed systematically, so this needn't be a workable etch, and one step's rate isn't a film's etch rate.", "cluster_smiles": "C[Si:1](O)(O)[O:2][Si](O)(O)O", "etchant_smiles": "[OH:3]P(O)(O)=O", "numbered_atoms": "1 is the centre, 2 leaves it, and 3 or an atom like it attacks. Protons on N, O, S and halogens are free to move, so the names are of the starting forms.", "total_charge": 0, "method": {"search": "A learned potential (OrbMol-v2), with a correction for the solvent that we fitted to DFT, searched at random for the complexes, intermediates and saddles, with protons passing directly or by way of the other molecules. It kept only paths on which the named etchant breaks the named bond, though a water may bind the centre too, and which leave the cluster's other bonds whole. So an attack by another of the molecules, on another bond or on a capping group may be faster. Most of that search ran on a quicker network that we taught to copy the potential, which then refined the lowest. All structures are closed shells, so no path by way of radicals, or of the solid's own electrons and holes, was searched.", "structures_and_vibrations": "B3LYP-D4 in PySCF, in a C-PCM continuum of water with SMD's radii (but at least 2 Å for metals), then converged the lowest candidates, followed each saddle downhill to both its ends by relaxations in short steps, and gave the vibrations, by differences of its forces. Its basis is def2-SVP on H to F, and def2-TZVP on heavier atoms without the main groups' f functions, with diffuse functions on N, chalcogens and halogens. Every structure, vibration and energy here is from DFT or beyond. ", "energies": "Final energies are single points by PySCF, in the def2-TZVPD basis with density fitting, in SMD's continuum of water at 25 °C, with SMD18's radii for Br and I and at least 2 Å for each metal. Elements past Kr have def2's scalar-relativistic core potentials, and there is no other relativity, no spin–orbit coupling and no counterpoise correction. The second continuum is C-PCM, with 1.2 times the van der Waals radii (1.32 Å for H, and at least 2.4 Å for metals) and no surface tensions. The values in a vacuum are on the same structures. There most ions with two or more negative charges don't bind their last electrons, which only the basis holds in. CCSD(T) is a composite estimate of its basis limit in a vacuum, with ωB97M-V's solvation energy added: Hartree–Fock in quadruple zeta, MP2's correlation extrapolated from triple and quadruple zeta (both by PySCF), and Psi4's DLPNO-CCSD(T) less its local MP2 in triple zeta, with its normal cut-offs, but for a tight one on pairs and looser ones on triples. The bases are jun-cc-pV(n+d)Z for H, B to F and Al to Cl, cc-pwCVnZ for the d block, and aug-cc-pwCVnZ less its highest diffuse shell for the heavier p block, with core potentials from Cu on. The d block's outer cores and the heavier p block's d shells are correlated, and other cores are frozen. On 14 small reactions of ours, the local approximation was 0.014 eV (0.6% of their mean size) from canonical CCSD(T) on average, and at most 0.04 eV (3%), and bound every complex a little too weakly.", "charges_and_bond_orders": "Charges, Wiberg's bond orders (both in intrinsic atomic orbitals) and frontier levels are ωB97M-V's in SMD. Atoms are numbered by their lines in that point's own structure, and angles are in degrees.", "free_energies": "A free energy adds to each method's energy the zero-point and thermal terms of a rigid rotor and harmonic oscillator, with Grimme's free-rotor entropy for soft modes, at 1 mol/L. Each state is the lowest arrangement that was found for it, with no symmetry number or entropy of conformers, so values are for one bond. Changes of conformer and of hydrogen bonds, the moves of protons away from an intermediate's centre or within the reactants' and products' complexes, and a metal's uptake of water are all taken to be fast.", "barriers_and_rates": "The barrier is the largest rise in free energy along the path, from the separate reactants, their complex, or any intermediate that is reached before that rise's top. B3LYP-D4, with estimated thermal terms, judges which minima off the path are so reached. But where such a minimum seemed deep enough to raise the barrier, and its way in lay within about 30 kJ/mol of that top, ωB97M-V at 25 °C settles it for all methods. Every method's barrier is along the path that is lowest by ωB97M-V, which needn't be its own lowest. Rates are Eyring's, with no tunnelling or recrossing. The continuum is that of pure water at 25 °C at every temperature, which is a rough stand-in for a hot or concentrated bath, and its own entropy is counted in the energy. Bringing molecules together costs a gas's entropy here, so a barrier from the separate reactants probably grows too fast with temperature, by roughly 15 kJ/mol in 100 K, and these rates give no reliable activation energy."}, "known_errors": "These calculations missed their check against measurements, in every method. On 31 measured rates of molecules in water, ωB97M-V's barriers are 13 kJ/mol (17%) off on average, which is over a hundredfold in rate. It orders 49 of 53 clearly different pairs of molecules' rates rightly, but its differences are about as far off as the measured ones are large. Against 19 etch rates of Si, Ge and their compounds, each taken as one site's barrier, it's 27 kJ/mol (30%) off, and orders only 16 of 21 clear pairs rightly, so it doesn't predict selectivities. Its 22 activation energies are 30 kJ/mol (51%) too low on average. No molecule tested an oxidation, fluoride's attack on Si, or any bond of Si or Ge but Si–O, and nothing tested HfO₂, ZrO₂, a low-k film or any III–V compound but AlN. For Si–O bonds, ωB97M-V's barriers are 13 kJ/mol (19%) too high on average for four methylsiloxanes with H₃O⁺ and OH⁻, but 30 (30%) too low against six etch rates of silica. In our own tests, three new searches in place of the one, with an earlier and less thorough way of following them up, moved 102 barriers by 4 kJ/mol (6%) on average, 13 of them by over 10, and by at most 26. Converging and vibrating the structures again in a triple-zeta basis on every atom moved 21 smaller cases' barriers by 1.2 kJ/mol (1.4%) on average, and by at most 4. The forces leave out the grid's response. Adding it, on a finer grid, moved 34 structures' free energies by 0.3 kJ/mol on average (0.4% of a typical barrier), and by at most 3.", "separate_reactants": {"about": "The zero of every level is the cluster alone at 1 mol/L, and the etchant together with its waters at 1 mol/L, each in the continuum.", "cluster": {"centre": "Si2", "centre's_charge": 1.86, "centre's_neighbours": [{"atoms": "Si2–O5", "group": "O(Si), which leaves", "length_ang": 1.644, "bond_order": 0.7, "charge": -1.02, "hydrogen_bonds_accepted": 0}, {"atoms": "Si2–C1", "group": "CH₃", "length_ang": 1.836, "bond_order": 0.81, "charge": -0.94, "angle_from_the_leaving_atom": 112}, {"atoms": "Si2–O3", "group": "OH", "length_ang": 1.657, "bond_order": 0.72, "charge": -0.9, "hydrogen_bonds_accepted": 1, "angle_from_the_leaving_atom": 102}, {"atoms": "Si2–O4", "group": "OH", "length_ang": 1.644, "bond_order": 0.77, "charge": -0.91, "hydrogen_bonds_accepted": 0, "angle_from_the_leaving_atom": 110}], "highest_filled_eV": -11.26, "lowest_empty_eV": 0.559}, "etchant_with_its_waters": {"molecules": "H₃PO₄ + 3 H₂O", "highest_filled_eV": -11.023, "imaginary_modes_counted_as_real_per_cm": ["14i"]}}, "mechanism": "associative: the centre takes a new group, and the bond breaks afterwards", "lowest_path_found": [{"point": "the reactants' complex", "molecules": "Si₂CH₈O₆ + H₂PO₄⁻ + H₃O⁺ + 2 H₂O", "free_energy_at_25_C_kJ_per_mol": {"ωB97M-V": 21.6, "PBE0-D3(BJ)": 6.2, "r²SCAN-D4": 2.9, "LC-ωPBE-D3(BJ)": 20.2}, "energy_without_thermal_terms_by_ωB97M-V_kJ_per_mol": -65.7, "centre": "Si2", "centre's_charge": 1.85, "centre's_neighbours": [{"atoms": "Si2–O5", "group": "O(Si), which leaves", "length_ang": 1.642, "bond_order": 0.71, "charge": -1.02, "hydrogen_bonds_accepted": 0}, {"atoms": "Si2–C1", "group": "CH₃", "length_ang": 1.835, "bond_order": 0.83, "charge": -0.94, "angle_from_the_leaving_atom": 110}, {"atoms": "Si2–O3", "group": "OH", "length_ang": 1.667, "bond_order": 0.7, "charge": -0.87, "hydrogen_bonds_accepted": 1, "angle_from_the_leaving_atom": 108}, {"atoms": "Si2–O4", "group": "OH", "length_ang": 1.637, "bond_order": 0.77, "charge": -0.91, "hydrogen_bonds_accepted": 1, "angle_from_the_leaving_atom": 110}]}, {"point": "saddle 1", "what": "Between the two ends of its descents, Si2–O14 forms.", "unstable_mode_per_cm": "105i", "that_mode_mostly_changes": ["Si2–O14"], "free_energy_at_25_C_kJ_per_mol": {"ωB97M-V": 75.0, "PBE0-D3(BJ)": 70.5, "r²SCAN-D4": 67.2, "LC-ωPBE-D3(BJ)": 74.1, "ωB97M-V in C-PCM": 78.0}, "energy_without_thermal_terms_by_ωB97M-V_kJ_per_mol": 1.1, "note": "By ωB97M-V, with the thermal terms, it lies under a neighbouring minimum, and so is no barrier from that side.", "centre": "Si2", "centre's_charge": 1.79, "centre's_neighbours": [{"atoms": "Si2–O5", "group": "O(Si), which leaves", "length_ang": 1.672, "bond_order": 0.66, "charge": -1.01, "hydrogen_bonds_accepted": 1}, {"atoms": "Si2–C1", "group": "CH₃", "length_ang": 1.854, "bond_order": 0.81, "charge": -0.91, "angle_from_the_leaving_atom": 118}, {"atoms": "Si2–O3", "group": "OH", "length_ang": 1.675, "bond_order": 0.71, "charge": -0.86, "hydrogen_bonds_accepted": 1, "angle_from_the_leaving_atom": 116}, {"atoms": "Si2–O4", "group": "OH", "length_ang": 1.718, "bond_order": 0.63, "charge": -0.91, "hydrogen_bonds_accepted": 1, "angle_from_the_leaving_atom": 94}, {"atoms": "Si2–O14", "group": "O(P)", "length_ang": 2.236, "bond_order": 0.24, "charge": -1.03, "hydrogen_bonds_accepted": 0, "angle_from_the_leaving_atom": 82}], "other_imaginary_modes_counted_as_real_per_cm": ["8i"]}, {"point": "intermediate 1", "what": "an adduct", "molecules": "Si₂CH₁₀PO₁₀⁻ + H₃O⁺ + 2 H₂O", "free_energy_at_25_C_kJ_per_mol": {"ωB97M-V": 75.8, "PBE0-D3(BJ)": 69.6, "r²SCAN-D4": 66.8, "LC-ωPBE-D3(BJ)": 73.2, "ωB97M-V in C-PCM": 75.6}, "energy_without_thermal_terms_by_ωB97M-V_kJ_per_mol": -1.8, "centre": "Si2", "centre's_charge": 1.78, "centre's_neighbours": [{"atoms": "Si2–O5", "group": "O(Si), which leaves", "length_ang": 1.693, "bond_order": 0.64, "charge": -1.01, "hydrogen_bonds_accepted": 1}, {"atoms": "Si2–C1", "group": "CH₃", "length_ang": 1.867, "bond_order": 0.79, "charge": -0.91, "angle_from_the_leaving_atom": 119}, {"atoms": "Si2–O3", "group": "OH", "length_ang": 1.691, "bond_order": 0.69, "charge": -0.86, "hydrogen_bonds_accepted": 1, "angle_from_the_leaving_atom": 119}, {"atoms": "Si2–O4", "group": "OH", "length_ang": 1.765, "bond_order": 0.57, "charge": -0.91, "hydrogen_bonds_accepted": 1, "angle_from_the_leaving_atom": 91}, {"atoms": "Si2–O14", "group": "O(P)", "length_ang": 1.943, "bond_order": 0.39, "charge": -0.99, "hydrogen_bonds_accepted": 0, "angle_from_the_leaving_atom": 86}], "imaginary_modes_counted_as_real_per_cm": ["98i"]}, {"point": "saddle 2", "what": "Between the two ends of its descents, Si2–O5 breaks and H34 moves from O17 to O5.", "unstable_mode_per_cm": "382i", "that_mode_mostly_changes": ["O5–H34", "O17–H34"], "free_energy_at_25_C_kJ_per_mol": {"ωB97M-V": 85.0, "PBE0-D3(BJ)": 81.5, "r²SCAN-D4": 75.1, "LC-ωPBE-D3(BJ)": 84.0, "ωB97M-V in C-PCM": 89.0}, "energy_without_thermal_terms_by_ωB97M-V_kJ_per_mol": 13.7, "centre": "Si2", "centre's_charge": 1.77, "centre's_neighbours": [{"atoms": "Si2–O5", "group": "O(Si), which leaves", "length_ang": 1.874, "bond_order": 0.42, "charge": -0.95, "hydrogen_bonds_accepted": 1}, {"atoms": "Si2–C1", "group": "CH₃", "length_ang": 1.866, "bond_order": 0.79, "charge": -0.92, "angle_from_the_leaving_atom": 93}, {"atoms": "Si2–O3", "group": "OH", "length_ang": 1.672, "bond_order": 0.71, "charge": -0.88, "hydrogen_bonds_accepted": 1, "angle_from_the_leaving_atom": 88}, {"atoms": "Si2–O4", "group": "OH", "length_ang": 1.684, "bond_order": 0.7, "charge": -0.88, "hydrogen_bonds_accepted": 1, "angle_from_the_leaving_atom": 87}, {"atoms": "Si2–O13", "group": "O(P)", "length_ang": 1.873, "bond_order": 0.45, "charge": -0.99, "hydrogen_bonds_accepted": 0, "angle_from_the_leaving_atom": 176}], "other_changing_bonds": [{"atoms": "O5–H34", "length_ang": 1.279, "bond_order": 0.35}, {"atoms": "O17–H34", "length_ang": 1.151, "bond_order": 0.48}]}, {"point": "the products' complex", "molecules": "SiCH₇PO₆ + SiH₄O₄ + 3 H₂O", "free_energy_at_25_C_kJ_per_mol": {"ωB97M-V": 17.8, "PBE0-D3(BJ)": 10.2, "r²SCAN-D4": 8.7, "LC-ωPBE-D3(BJ)": 18.3, "ωB97M-V in C-PCM": 15.4}, "energy_without_thermal_terms_by_ωB97M-V_kJ_per_mol": -58.3, "centre": "Si2", "centre's_charge": 1.85, "centre's_neighbours": [{"atoms": "Si2–O5", "group": "OH(Si), which leaves", "length_ang": 4.206, "bond_order": 0, "charge": -0.93, "hydrogen_bonds_accepted": 0}, {"atoms": "Si2–C1", "group": "CH₃", "length_ang": 1.832, "bond_order": 0.82, "charge": -0.94}, {"atoms": "Si2–O3", "group": "OH", "length_ang": 1.625, "bond_order": 0.81, "charge": -0.93, "hydrogen_bonds_accepted": 0}, {"atoms": "Si2–O4", "group": "OH", "length_ang": 1.654, "bond_order": 0.73, "charge": -0.89, "hydrogen_bonds_accepted": 1}, {"atoms": "Si2–O14", "group": "O(P)", "length_ang": 1.673, "bond_order": 0.64, "charge": -0.97, "hydrogen_bonds_accepted": 0}]}], "barrier": {"at_25_C_kJ_per_mol": {"ωB97M-V": 85.0, "PBE0-D3(BJ)": 81.5, "r²SCAN-D4": 75.1, "LC-ωPBE-D3(BJ)": 84.0, "ωB97M-V in C-PCM": 89.0}, "range_over_the_methods_kJ_per_mol": 13.9, "that_range_as_percent_of_ωB97M-V's_barrier": 16, "by_ωB97M-V_it_runs": "from the separate reactants to saddle 2", "its_parts_by_ωB97M-V_kJ_per_mol": {"energy_in_a_vacuum": -45.6, "the_continuum": 59.3, "zero_point_energy": 8.4, "thermal_enthalpy": -5.4, "minus_T_times_entropy": 68.4}, "the_same_rise_by_the_structures'_B3LYP-D4_kJ_per_mol": 85.7}, "rates": [{"celsius": 25, "barrier_by_ωB97M-V_kJ_per_mol": 85.0, "log10_of_the_rate_per_second_with_1_mol_per_L_of_etchant": {"ωB97M-V": -2.1, "PBE0-D3(BJ)": -1.5, "r²SCAN-D4": -0.4, "LC-ωPBE-D3(BJ)": -1.9, "ωB97M-V in C-PCM": -2.8}, "log10_of_the_dilute_rate_constant_from_the_separate_reactants_by_ωB97M-V_L_per_mol_s": -2.1}, {"celsius": 80, "barrier_by_ωB97M-V_kJ_per_mol": 97.8, "log10_of_the_rate_per_second_with_1_mol_per_L_of_etchant": {"ωB97M-V": -1.6, "PBE0-D3(BJ)": -1.1, "r²SCAN-D4": -0.1, "LC-ωPBE-D3(BJ)": -1.4, "ωB97M-V in C-PCM": -2.2}}, {"celsius": 160, "barrier_by_ωB97M-V_kJ_per_mol": 116.4, "log10_of_the_rate_per_second_with_1_mol_per_L_of_etchant": {"ωB97M-V": -1.1, "PBE0-D3(BJ)": -0.7, "r²SCAN-D4": 0.1, "LC-ωPBE-D3(BJ)": -1.0, "ωB97M-V in C-PCM": -1.6}}], "another_path": {"mechanism": "direct: no adduct of the new group was found to lie on the path", "points": ["the reactants' complex", {"point": "saddle 3", "what": "Between the two ends of its descents, Si2–O13 forms, Si2–O5 breaks and H34 moves from O17 to O5.", "unstable_mode_per_cm": "686i", "that_mode_mostly_changes": ["O17–H34", "O5–H34"], "free_energy_at_25_C_kJ_per_mol": {"ωB97M-V": 86.3, "PBE0-D3(BJ)": 82.8, "r²SCAN-D4": 78.0, "LC-ωPBE-D3(BJ)": 86.0, "ωB97M-V in C-PCM": 85.0}, "energy_without_thermal_terms_by_ωB97M-V_kJ_per_mol": 14.7, "centre": "Si2", "centre's_charge": 1.77, "centre's_neighbours": [{"atoms": "Si2–O5", "group": "OH(Si), which leaves", "length_ang": 1.902, "bond_order": 0.41, "charge": -0.92, "hydrogen_bonds_accepted": 0}, {"atoms": "Si2–C1", "group": "CH₃", "length_ang": 1.858, "bond_order": 0.8, "charge": -0.92, "angle_from_the_leaving_atom": 93}, {"atoms": "Si2–O3", "group": "OH", "length_ang": 1.673, "bond_order": 0.72, "charge": -0.88, "hydrogen_bonds_accepted": 1, "angle_from_the_leaving_atom": 87}, {"atoms": "Si2–O4", "group": "OH", "length_ang": 1.685, "bond_order": 0.69, "charge": -0.87, "hydrogen_bonds_accepted": 2, "angle_from_the_leaving_atom": 87}, {"atoms": "Si2–O13", "group": "O(P)", "length_ang": 1.865, "bond_order": 0.45, "charge": -0.98, "hydrogen_bonds_accepted": 0, "angle_from_the_leaving_atom": 175}], "other_changing_bonds": [{"atoms": "O5–H34", "length_ang": 1.194, "bond_order": 0.43}, {"atoms": "O17–H34", "length_ang": 1.236, "bond_order": 0.4}]}, "the products' complex"], "barrier_at_25_C_kJ_per_mol": {"ωB97M-V": 86.3, "PBE0-D3(BJ)": 82.8, "r²SCAN-D4": 78.0, "LC-ωPBE-D3(BJ)": 86.0, "ωB97M-V in C-PCM": 85.0}}, "a_third_path": {"mechanism": "associative: the centre takes a new group, and the bond breaks afterwards", "points": ["the reactants' complex", {"point": "saddle 4", "what": "Between the two ends of its descents, Si2–O10 forms and H22 moves from O17 to O4.", "unstable_mode_per_cm": "130i", "that_mode_mostly_changes": ["Si2–O10"], "free_energy_at_25_C_kJ_per_mol": {"ωB97M-V": 78.8, "PBE0-D3(BJ)": 75.2, "r²SCAN-D4": 71.5, "LC-ωPBE-D3(BJ)": 79.6, "ωB97M-V in C-PCM": 80.8}, "energy_without_thermal_terms_by_ωB97M-V_kJ_per_mol": -0.2, "centre": "Si2", "centre's_charge": 1.81, "centre's_neighbours": [{"atoms": "Si2–O5", "group": "O(Si), which leaves", "length_ang": 1.628, "bond_order": 0.73, "charge": -1.01, "hydrogen_bonds_accepted": 0}, {"atoms": "Si2–C1", "group": "CH₃", "length_ang": 1.839, "bond_order": 0.84, "charge": -0.91, "angle_from_the_leaving_atom": 120}, {"atoms": "Si2–O3", "group": "OH", "length_ang": 1.641, "bond_order": 0.78, "charge": -0.88, "hydrogen_bonds_accepted": 1, "angle_from_the_leaving_atom": 117}, {"atoms": "Si2–O4", "group": "OH₂", "length_ang": 1.804, "bond_order": 0.48, "charge": -0.71, "hydrogen_bonds_accepted": 0, "angle_from_the_leaving_atom": 92}, {"atoms": "Si2–O10", "group": "O(P)", "length_ang": 2.351, "bond_order": 0.2, "charge": -1.01, "hydrogen_bonds_accepted": 1, "angle_from_the_leaving_atom": 83}], "other_changing_bonds": [{"atoms": "O4–H22", "length_ang": 1.06, "bond_order": 0.59}, {"atoms": "O17–H22", "length_ang": 1.443, "bond_order": 0.24}]}, {"point": "intermediate 2", "what": "an adduct", "molecules": "Si₂CH₁₁PO₁₀ + 3 H₂O", "free_energy_at_25_C_kJ_per_mol": {"ωB97M-V": 52.5, "PBE0-D3(BJ)": 52.3, "r²SCAN-D4": 48.2, "LC-ωPBE-D3(BJ)": 53.4, "ωB97M-V in C-PCM": 49.7}, "energy_without_thermal_terms_by_ωB97M-V_kJ_per_mol": -25.6, "centre": "Si2", "centre's_charge": 1.79, "centre's_neighbours": [{"atoms": "Si2–O5", "group": "O(Si), which leaves", "length_ang": 1.647, "bond_order": 0.69, "charge": -1.01, "hydrogen_bonds_accepted": 0}, {"atoms": "Si2–C1", "group": "CH₃", "length_ang": 1.855, "bond_order": 0.81, "charge": -0.92, "angle_from_the_leaving_atom": 118}, {"atoms": "Si2–O3", "group": "OH", "length_ang": 1.658, "bond_order": 0.75, "charge": -0.9, "hydrogen_bonds_accepted": 0, "angle_from_the_leaving_atom": 117}, {"atoms": "Si2–O4", "group": "OH₂", "length_ang": 2.097, "bond_order": 0.28, "charge": -0.72, "hydrogen_bonds_accepted": 0, "angle_from_the_leaving_atom": 83}, {"atoms": "Si2–O14", "group": "O(P)", "length_ang": 1.783, "bond_order": 0.52, "charge": -0.97, "hydrogen_bonds_accepted": 0, "angle_from_the_leaving_atom": 96}]}, {"point": "saddle 5", "what": "Between the two ends of its descents, H28 moves from O13 to O5.", "unstable_mode_per_cm": "585i", "that_mode_mostly_changes": ["O13–H28", "O5–H28"], "free_energy_at_25_C_kJ_per_mol": {"ωB97M-V": 88.5, "PBE0-D3(BJ)": 81.2, "r²SCAN-D4": 75.5, "LC-ωPBE-D3(BJ)": 86.3, "ωB97M-V in C-PCM": 86.5}, "energy_without_thermal_terms_by_ωB97M-V_kJ_per_mol": 8.0, "note": "By ωB97M-V, with the thermal terms, it lies under a neighbouring minimum, and so is no barrier from that side.", "centre": "Si2", "centre's_charge": 1.79, "centre's_neighbours": [{"atoms": "Si2–O5", "group": "OH(Si), which leaves", "length_ang": 1.906, "bond_order": 0.41, "charge": -0.9, "hydrogen_bonds_accepted": 0}, {"atoms": "Si2–C1", "group": "CH₃", "length_ang": 1.853, "bond_order": 0.81, "charge": -0.93, "angle_from_the_leaving_atom": 92}, {"atoms": "Si2–O3", "group": "OH₂", "length_ang": 1.911, "bond_order": 0.39, "charge": -0.7, "hydrogen_bonds_accepted": 0, "angle_from_the_leaving_atom": 171}, {"atoms": "Si2–O4", "group": "OH", "length_ang": 1.644, "bond_order": 0.78, "charge": -0.89, "hydrogen_bonds_accepted": 0, "angle_from_the_leaving_atom": 94}, {"atoms": "Si2–O14", "group": "O(P)", "length_ang": 1.686, "bond_order": 0.65, "charge": -0.98, "hydrogen_bonds_accepted": 0, "angle_from_the_leaving_atom": 88}], "other_changing_bonds": [{"atoms": "O5–H28", "length_ang": 1.148, "bond_order": 0.47}, {"atoms": "O13–H28", "length_ang": 1.287, "bond_order": 0.34}]}, {"point": "intermediate 3", "what": "an adduct", "molecules": "Si₂CH₁₁PO₁₀ + 3 H₂O", "free_energy_at_25_C_kJ_per_mol": {"ωB97M-V": 90.7, "PBE0-D3(BJ)": 87.3, "r²SCAN-D4": 80.7, "LC-ωPBE-D3(BJ)": 88.4, "ωB97M-V in C-PCM": 92.2}, "energy_without_thermal_terms_by_ωB97M-V_kJ_per_mol": 13.8, "centre": "Si2", "centre's_charge": 1.79, "centre's_neighbours": [{"atoms": "Si2–O5", "group": "OH(Si), which leaves", "length_ang": 1.943, "bond_order": 0.36, "charge": -0.86, "hydrogen_bonds_accepted": 0}, {"atoms": "Si2–C1", "group": "CH₃", "length_ang": 1.847, "bond_order": 0.83, "charge": -0.92, "angle_from_the_leaving_atom": 92}, {"atoms": "Si2–O3", "group": "OH", "length_ang": 1.65, "bond_order": 0.76, "charge": -0.88, "hydrogen_bonds_accepted": 0, "angle_from_the_leaving_atom": 86}, {"atoms": "Si2–O4", "group": "OH₂", "length_ang": 1.892, "bond_order": 0.42, "charge": -0.7, "hydrogen_bonds_accepted": 0, "angle_from_the_leaving_atom": 172}, {"atoms": "Si2–O14", "group": "O(P)", "length_ang": 1.655, "bond_order": 0.68, "charge": -0.98, "hydrogen_bonds_accepted": 0, "angle_from_the_leaving_atom": 88}], "imaginary_modes_counted_as_real_per_cm": ["24i"]}, {"point": "saddle 6", "what": "Between the two ends of its descents, Si2–O5 breaks, H28 moves from O16 to O13 and H31 moves from O4 to O16.", "unstable_mode_per_cm": "131i", "that_mode_mostly_changes": ["O16–H31", "Si2–O5", "O4–H31"], "free_energy_at_25_C_kJ_per_mol": {"PBE0-D3(BJ)": 92.6, "r²SCAN-D4": 88.0, "LC-ωPBE-D3(BJ)": 95.2, "ωB97M-V in C-PCM": 99.8}, "energy_without_thermal_terms_by_ωB97M-V_kJ_per_mol": 27.0, "centre": "Si2", "centre's_charge": 1.8, "centre's_neighbours": [{"atoms": "Si2–O5", "group": "OH(Si), which leaves", "length_ang": 2.147, "bond_order": 0.26, "charge": -0.87, "hydrogen_bonds_accepted": 0}, {"atoms": "Si2–C1", "group": "CH₃", "length_ang": 1.843, "bond_order": 0.84, "charge": -0.91, "angle_from_the_leaving_atom": 86}, {"atoms": "Si2–O3", "group": "OH", "length_ang": 1.652, "bond_order": 0.75, "charge": -0.88, "hydrogen_bonds_accepted": 1, "angle_from_the_leaving_atom": 83}, {"atoms": "Si2–O4", "group": "OH₂", "length_ang": 1.807, "bond_order": 0.49, "charge": -0.73, "hydrogen_bonds_accepted": 0, "angle_from_the_leaving_atom": 174}, {"atoms": "Si2–O14", "group": "O(P)", "length_ang": 1.644, "bond_order": 0.7, "charge": -0.98, "hydrogen_bonds_accepted": 0, "angle_from_the_leaving_atom": 85}], "other_changing_bonds": [{"atoms": "O4–H31", "length_ang": 1.103, "bond_order": 0.53}, {"atoms": "O16–H31", "length_ang": 1.346, "bond_order": 0.3}]}, "the products' complex"], "barrier_at_25_C_kJ_per_mol": {"PBE0-D3(BJ)": 92.6, "r²SCAN-D4": 88.0, "LC-ωPBE-D3(BJ)": 95.2, "ωB97M-V in C-PCM": 99.8}}, "net_reaction": {"about": "That bond's reaction with the neutral reagent, between separate molecules in the continuum with no explicit water, each at 1 mol/L but for water, which is pure. Against eight measured equilibria, ωB97M-V's net reactions are 28 kJ/mol (109%) too favourable for the four in which HF replaces a borate's OH, and 6 (47%) off on average for the rest.", "smiles": "C[Si](O)(O)O[Si](O)(O)O + O=P(O)(O)O >> C[Si](O)(O)OP(=O)(O)O + O[Si](O)(O)O", "free_energy_at_25_C_kJ_per_mol": {"ωB97M-V": 4.6, "PBE0-D3(BJ)": 4.4, "r²SCAN-D4": 5.0, "LC-ωPBE-D3(BJ)": 4.0, "CCSD(T)": 4.7, "ωB97M-V in C-PCM": 4.9}, "energy_without_thermal_terms_by_ωB97M-V_kJ_per_mol": 4.4}, "other_saddles_or_held_points": {"about": "These are the structures' own B3LYP-D4 energies, with no thermal terms, above the reactants' complex. None is on the paths above.", "list": [{"between": ["the reactants' complex", "an adduct"], "is_a_saddle": true, "energy_kJ_per_mol": 69.6, "changing_bonds_ang": ["Si–O 2.12", "O–H 1.22", "O–H 1.20"]}, {"between": ["an adduct", "a side reaction's product"], "is_a_saddle": true, "energy_kJ_per_mol": 72.1, "changing_bonds_ang": ["Si–O 2.31", "O–H 1.22", "O–H 1.19"]}, {"between": ["the products' complex", "a side reaction's product"], "is_a_saddle": true, "energy_kJ_per_mol": 97.3, "changing_bonds_ang": ["Si–O 1.87", "Si–O 1.93", "O–H 1.18", "O–H 1.58", "O–H 1.25"]}]}, "starts_in_the_search": 9411, "series": ["Si–OSi(OH)₃, with OH or CH₃ on the centre, in which what changes is the number of CH₃ groups on the centre", "Si(CH₃)(OH)₂–OSi(OH)₃ with each etchant"], "structures_ang": {"the separate cluster": ["C 2.202 -0.424 -1.219", "Si 0.747 -0.861 -0.187", "O -0.533 -1.465 -1.049", "O 1.252 -1.930 0.954", "O 0.080 0.462 0.525", "Si -1.331 1.271 0.646", "O -1.255 2.757 -0.022", "O -1.730 1.491 2.215", "O -2.477 0.441 -0.173", "H 3.002 0.012 -0.599", "H 1.919 0.311 -1.988", "H 2.605 -1.317 -1.722", "H -0.440 -2.293 -1.544", "H 0.608 -2.295 1.581", "H -0.762 3.458 0.430", "H -1.741 0.724 2.807", "H -2.147 -0.343 -0.656"], "the reactants' complex": ["C -1.459 2.694 -2.605", "Si -1.128 1.281 -1.483", "O -2.449 0.287 -1.264", "O -0.746 1.804 0.020", "O 0.090 0.366 -2.096", "Si 1.075 -0.920 -1.919", "O 1.730 -1.328 -3.357", "O 0.290 -2.265 -1.454", "O 2.225 -0.528 -0.809", "O -1.929 -2.069 3.090", "P -1.399 -1.372 1.757", "O -0.355 -2.318 1.201", "O -2.686 -1.364 0.829", "O -0.941 0.042 2.017", "O 2.072 1.813 0.409", "O 2.083 -1.725 1.526", "O 1.594 0.430 2.825", "H -1.722 2.333 -3.612", "H -2.291 3.307 -2.225", "H -0.566 3.333 -2.691", "H -2.810 -0.179 -2.035", "H -0.834 1.171 0.787", "H 2.219 -0.658 -3.857", "H -0.014 -2.325 -0.515", "H 2.214 0.401 -0.418", "H -2.568 -1.540 3.598", "H 1.096 -2.047 1.462", "H -2.625 -0.751 0.042", "H 2.079 1.481 1.331", "H 1.125 2.016 0.254", "H 2.267 -1.345 0.608", "H 2.025 -0.903 2.135", "H 1.726 0.527 3.781", "H 0.614 0.350 2.670"], "saddle 1": ["C 0.725 1.064 2.335", "Si 0.148 -0.432 1.404", "O -1.461 -0.885 1.513", "O 0.827 -1.732 2.298", "O 0.938 -0.832 -0.014", "Si 1.555 -2.159 -0.722", "O 2.032 -3.233 0.403", "O 0.335 -2.727 -1.678", "O 2.868 -1.811 -1.624", "O -0.830 1.141 -2.484", "P -0.298 1.719 -1.193", "O -0.584 3.271 -1.242", "O 1.311 1.669 -1.191", "O -0.809 1.093 0.078", "O -3.266 -1.178 -0.471", "O -1.688 -1.190 -2.472", "O 0.114 4.515 0.979", "H 1.222 0.778 3.275", "H -0.121 1.728 2.566", "H 1.441 1.636 1.726", "H -1.583 -1.685 2.048", "H 0.719 -1.724 3.259", "H 1.703 -2.972 1.297", "H 0.476 -3.514 -2.227", "H 2.751 -1.383 -2.486", "H -1.304 -0.200 -2.496", "H -0.313 3.763 -0.406", "H 1.612 0.805 -0.845", "H -3.861 -0.413 -0.508", "H -2.635 -0.991 0.273", "H -2.363 -1.205 -1.691", "H -0.934 -1.792 -2.208", "H 0.924 5.040 0.870", "H 0.349 3.835 1.632"], "intermediate 1": ["C 0.750 1.135 2.286", "Si 0.085 -0.265 1.246", "O -1.509 -0.794 1.448", "O 0.758 -1.614 2.165", "O 0.943 -0.750 -0.131", "Si 1.533 -2.112 -0.782", "O 1.980 -3.144 0.398", "O 0.313 -2.701 -1.725", "O 2.772 -1.823 -1.806", "O -0.884 1.160 -2.458", "P -0.313 1.743 -1.196", "O -0.688 3.267 -1.159", "O 1.288 1.763 -1.244", "O -0.745 1.060 0.093", "O -3.315 -1.083 -0.508", "O -1.730 -1.195 -2.480", "O 0.044 4.529 1.012", "H 1.257 0.788 3.198", "H -0.067 1.816 2.572", "H 1.472 1.724 1.696", "H -1.556 -1.587 2.003", "H 0.677 -1.560 3.126", "H 1.619 -2.814 1.265", "H 0.454 -3.497 -2.261", "H 3.653 -1.652 -1.442", "H -1.357 -0.217 -2.497", "H -0.396 3.762 -0.327", "H 1.638 0.888 -0.980", "H -2.681 -0.963 0.252", "H -3.800 -1.901 -0.321", "H -2.411 -1.212 -1.697", "H -0.969 -1.794 -2.221", "H 0.761 5.162 0.845", "H 0.424 3.881 1.628"], "saddle 2": ["C -1.670 -0.682 -0.160", "Si -0.117 0.030 -0.911", "O -0.125 0.659 -2.460", "O 1.305 0.090 -0.011", "O -0.492 1.751 -0.269", "Si -0.275 3.209 -0.979", "O -0.887 4.407 -0.049", "O 1.341 3.453 -1.072", "O -1.019 3.261 -2.437", "O 1.303 -3.756 -2.358", "P 1.163 -2.813 -1.084", "O 0.284 -3.671 -0.094", "O 0.347 -1.635 -1.632", "O 2.462 -2.404 -0.471", "O 0.753 -0.131 2.615", "O 0.246 -2.871 2.388", "O -0.990 1.730 2.108", "H -2.387 0.083 0.165", "H -1.405 -1.298 0.715", "H -2.163 -1.347 -0.884", "H 0.111 0.024 -3.151", "H 1.917 -0.667 -0.137", "H -1.849 4.506 0.019", "H 1.668 4.245 -1.523", "H -0.905 2.410 -2.906", "H 1.808 -4.573 -2.204", "H 0.271 -3.339 0.867", "H 1.109 -0.020 1.693", "H 1.480 0.091 3.218", "H -0.370 1.018 2.478", "H -0.624 -3.040 2.781", "H 0.401 -1.904 2.509", "H -1.903 1.430 2.259", "H -0.787 1.756 0.975"], "the products' complex": ["C 0.921 -3.668 0.536", "Si 0.033 -2.123 0.960", "O 0.802 -1.159 2.018", "O -1.462 -2.526 1.541", "O 2.349 0.546 -1.322", "Si 2.580 1.586 -0.086", "O 4.123 1.319 0.370", "O 1.572 1.256 1.176", "O 2.390 3.146 -0.535", "O -2.171 -1.022 -1.979", "P -1.131 -0.214 -1.146", "O -1.959 0.484 -0.015", "O -0.332 0.711 -1.997", "O -0.187 -1.260 -0.457", "O -0.183 3.390 -1.427", "O -0.803 2.546 1.054", "O -3.262 -2.928 -0.618", "H 1.864 -3.438 0.017", "H 0.304 -4.300 -0.122", "H 1.156 -4.240 1.447", "H 1.129 -0.267 1.721", "H -1.930 -1.885 2.100", "H 4.471 1.787 1.143", "H 0.734 1.781 1.246", "H 1.507 3.388 -0.908", "H -0.557 4.019 -2.062", "H -1.531 1.275 0.456", "H 1.433 0.526 -1.685", "H -0.344 2.485 -1.788", "H -2.746 -2.897 0.219", "H -0.696 3.111 0.249", "H -1.247 3.081 1.731", "H -2.652 -1.773 -1.474", "H -4.177 -2.733 -0.362"], "saddle 3": ["C -1.352 -1.450 -1.146", "Si 0.261 -0.538 -1.011", "O 0.926 0.275 -2.314", "O 1.064 -0.441 0.468", "O -0.581 1.102 -0.545", "Si 0.214 2.560 -0.423", "O -0.781 3.764 0.007", "O 1.389 2.341 0.703", "O 0.802 2.982 -1.886", "O 3.207 -3.400 -1.930", "P 2.092 -3.104 -0.835", "O 1.275 -4.459 -0.659", "O 1.215 -2.059 -1.517", "O 2.624 -2.714 0.498", "O -0.621 -0.598 2.666", "O -2.453 3.352 2.134", "O -2.284 0.812 1.162", "H -1.395 -1.968 -2.117", "H -2.237 -0.809 -1.050", "H -1.394 -2.228 -0.366", "H 1.568 -0.246 -2.818", "H 1.728 -1.145 0.644", "H -1.327 3.694 0.826", "H 1.558 1.390 0.871", "H 1.054 2.183 -2.395", "H 3.851 -4.087 -1.681", "H 0.892 -4.821 -1.477", "H -0.258 -0.105 3.418", "H -1.776 0.282 1.846", "H -2.458 1.696 1.576", "H -2.125 3.489 3.038", "H -3.297 3.830 2.091", "H 0.069 -0.545 1.963", "H -1.451 0.967 0.261"], "saddle 4": ["C 2.920 -0.581 0.235", "Si 1.265 0.134 0.597", "O 0.419 -0.349 1.917", "O 1.748 1.723 1.301", "O 0.421 0.857 -0.593", "Si -1.011 1.087 -1.322", "O -2.201 0.261 -0.552", "O -0.959 0.629 -2.872", "O -1.257 2.708 -1.184", "O 0.497 -1.830 -0.444", "P -0.539 -2.885 -0.125", "O -1.975 -2.412 -0.628", "O -0.612 -2.815 1.496", "O -0.321 -4.278 -0.594", "O -2.151 0.839 2.045", "O 0.825 -1.336 -3.103", "O 0.241 3.687 0.937", "H 3.103 -0.560 -0.851", "H 3.714 -0.002 0.731", "H 2.974 -1.625 0.569", "H 0.066 -1.268 1.930", "H 1.123 2.570 1.169", "H -2.310 0.467 0.422", "H -0.332 -0.120 -3.085", "H -2.118 3.095 -1.406", "H 0.547 -2.121 -3.598", "H -2.116 -1.425 -0.588", "H -1.313 -3.343 1.915", "H 2.180 1.763 2.171", "H -1.263 0.457 2.214", "H -0.334 3.469 0.164", "H 0.783 -1.604 -2.150", "H 0.746 4.474 0.674", "H -2.758 0.336 2.609"], "intermediate 2": ["C -2.733 1.325 0.029", "Si -0.910 1.355 0.370", "O -0.099 2.763 0.703", "O -1.272 1.464 2.433", "O -0.165 -0.055 0.782", "Si 0.037 -1.643 0.591", "O -0.774 -2.234 -0.702", "O 1.632 -1.962 0.444", "O -0.615 -2.351 1.922", "O 2.081 1.288 -1.581", "P 0.772 0.954 -2.203", "O 0.627 -0.557 -2.605", "O 0.549 1.671 -3.608", "O -0.466 1.314 -1.357", "O 2.539 -2.192 -2.184", "O -2.412 -0.774 3.314", "O 3.116 0.201 0.683", "H -2.991 2.158 -0.644", "H -3.363 1.387 0.925", "H -2.972 0.392 -0.507", "H 0.314 3.182 -0.066", "H -1.787 2.236 2.716", "H -0.521 -1.840 -1.558", "H 2.255 -1.192 0.619", "H -0.570 -3.312 2.040", "H 1.464 -1.147 -2.528", "H -1.751 0.659 2.788", "H 0.526 2.643 -3.567", "H 2.343 -2.274 -1.222", "H 3.433 -1.817 -2.232", "H -1.842 -1.438 2.864", "H -3.297 -0.907 2.941", "H 2.786 0.638 -0.143", "H 4.065 0.067 0.544"], "saddle 5": ["C 1.100 -2.582 -0.584", "Si 0.457 -1.472 0.754", "O -0.556 -2.821 1.650", "O 1.276 -1.268 2.165", "O 1.229 0.065 -0.068", "Si 1.921 1.423 0.597", "O 3.175 0.820 1.449", "O 0.902 2.156 1.628", "O 2.407 2.386 -0.618", "O -2.631 -1.173 -1.396", "P -1.747 -0.150 -0.768", "O -2.630 1.046 -0.249", "O -0.585 0.385 -1.627", "O -1.050 -0.750 0.529", "O 0.124 3.034 -1.998", "O -1.241 3.213 0.339", "O -2.551 -3.455 0.134", "H 0.936 -3.647 -0.371", "H 2.178 -2.407 -0.723", "H 0.605 -2.340 -1.538", "H -0.072 -3.596 1.983", "H 2.083 -0.721 2.152", "H 3.611 1.359 2.126", "H 0.098 2.602 1.259", "H 1.695 2.738 -1.209", "H 0.052 3.492 -2.850", "H -2.130 1.880 0.015", "H 0.482 0.273 -0.915", "H -0.243 2.130 -2.130", "H -1.347 -3.151 1.090", "H -0.832 3.419 -0.537", "H -1.712 4.010 0.628", "H -2.368 -4.218 -0.436", "H -2.635 -2.681 -0.480"], "intermediate 3": ["C 2.385 -0.884 1.549", "Si 0.632 -0.342 1.335", "O -0.611 -1.353 1.725", "O 0.554 0.582 2.984", "O 0.524 -1.133 -0.436", "Si -0.647 -2.071 -1.156", "O -0.640 -3.584 -0.573", "O -2.050 -1.256 -0.883", "O -0.329 -2.176 -2.739", "O -2.037 1.309 -0.125", "P -0.613 2.016 -0.258", "O -0.123 1.964 -1.685", "O -0.732 3.359 0.395", "O 0.369 1.133 0.632", "O 1.965 0.291 -1.902", "O -0.588 2.860 3.058", "O -0.919 0.261 -3.702", "H 3.053 -0.168 1.046", "H 2.548 -1.873 1.097", "H 2.669 -0.923 2.610", "H -1.068 -1.209 2.566", "H 0.568 0.129 3.843", "H -0.747 -3.709 0.383", "H -2.867 -1.552 -1.315", "H -0.500 -1.322 -3.230", "H -2.090 0.378 -0.468", "H 1.295 1.027 -1.945", "H -1.491 2.832 3.411", "H 2.058 -0.037 -2.810", "H 1.175 -0.625 -1.093", "H 0.052 1.484 3.055", "H -0.683 3.127 2.102", "H -0.433 0.563 -4.484", "H -0.678 0.901 -2.987"], "saddle 6": ["C 2.146 -0.368 1.278", "Si 0.448 0.348 1.224", "O -0.849 -0.564 1.688", "O 0.520 1.364 2.717", "O 0.210 -0.729 -0.617", "Si -0.991 -1.759 -1.088", "O -1.284 -2.802 0.130", "O -2.257 -0.759 -1.418", "O -0.628 -2.570 -2.437", "O -2.257 1.707 -0.333", "P -0.905 2.542 -0.484", "O -0.469 2.623 -1.918", "O -1.115 3.829 0.263", "O 0.193 1.686 0.303", "O 1.277 0.680 -2.482", "O -0.485 3.594 2.793", "O 1.184 -4.531 -2.354", "H 2.744 0.038 0.448", "H 2.104 -1.460 1.156", "H 2.656 -0.130 2.223", "H -1.299 -0.310 2.508", "H 0.678 0.977 3.593", "H -1.277 -2.354 0.999", "H -3.103 -1.117 -1.729", "H 0.046 -3.304 -2.399", "H -2.284 0.830 -0.798", "H 0.651 1.451 -2.387", "H -0.743 3.769 1.831", "H 1.113 0.315 -3.365", "H 0.687 -0.224 -1.371", "H 0.075 2.370 2.787", "H 0.185 4.260 3.019", "H 2.059 -4.202 -2.093", "H 0.966 -5.201 -1.686"]}, "run_times": ["search by a learned potential (OrbMol-v2) plus a model of solvation (34 atoms): 1,141 s on 32 vCPUs (AMD EPYC).", "convergence of saddles, with the descents to their ends, by B3LYP-D4 in C-PCM water, in PySCF, 13 runs (34 atoms): 215 to 2,578 s each on 16 vCPUs (AMD EPYC, Intel Xeon).", "relaxation of the lowest candidates by B3LYP-D4 in C-PCM water, in PySCF, 7 runs (34 atoms): 86 to 1,071 s each on 16 vCPUs (AMD EPYC, Intel Xeon).", "vibrations by B3LYP-D4 in C-PCM water, in PySCF, 12 runs (34 atoms): 1,271 to 1,760 s each on 32 vCPUs (AMD EPYC, Intel Xeon).", "def2-TZVPD single points in PySCF, in four functionals in SMD water, and in ωB97M-V also in C-PCM and a vacuum, 14 runs (34 atoms): 1,109 to 1,933 s each on 8 vCPUs (AMD EPYC, Intel Xeon).", "search by a learned potential (OrbMol-v2) plus a model of solvation, 3 runs (16 to 17 atoms): 89 to 428 s each on 16 vCPUs (AMD EPYC, Intel Xeon).", "relaxation of the lowest candidates by B3LYP-D4 in C-PCM water, in PySCF, 2 runs (16 to 17 atoms): 182 to 241 s each on 8 vCPUs (AMD EPYC).", "vibrations by B3LYP-D4 in C-PCM water, in PySCF, 3 runs (16 to 17 atoms): 161 to 212 s each on 16 vCPUs (AMD EPYC).", "relaxation of the lowest candidates by B3LYP-D4 in C-PCM water, in PySCF, 3 runs (8 to 17 atoms): 57 to 276 s each on 4 vCPUs (AMD EPYC).", "search by a learned potential (OrbMol-v2) plus a model of solvation, 2 runs (8 to 9 atoms): 161 to 208 s each on 4 vCPUs (AMD EPYC).", "vibrations by B3LYP-D4 in C-PCM water, in PySCF, 2 runs (8 to 9 atoms): 62 to 79 s each on 4 vCPUs (AMD EPYC).", "def2-TZVPD single points in PySCF, in four functionals in SMD water, and in ωB97M-V also in C-PCM and a vacuum, 5 runs (8 to 17 atoms): 118 to 360 s each on 4 vCPUs (AMD EPYC, Intel Xeon)."]}